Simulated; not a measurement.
{"formula": "KOH", "space_group": "Cmc2_1", "property": "effective masses", "method": {"name": "r²SCAN without spin–orbit coupling or phonons, as the bare bands' conductivity masses, averaged over each edge's carriers at 300 K", "program": "The DFT code and BoltzTraP2 26.3.1", "known_error": "In our tests against HSE06 with spin–orbit coupling, r²SCAN's mean masses were 8% off for the electrons of 12 semiconductors and 13% off for the holes of nine, which were mostly too light."}, "notes": ["A carrier's mass is the harmonic mean over directions.", "The distance to the next band is the least at one k-point, among the states within 0.1 eV of the edge.", "Values are capped at 50 mₑ. A heavier mass is only rough, and the interpolation's noise can make it far too light.", "Coordinates of k are in the reciprocal axes of the conventional cell.", "The remaining notes are on the crystal's structure and ground state.", "The gap in r²SCAN is typically 20 to 30% too narrow, by our tests."], "structure": {"cell": {"a": 3.922, "b": 10.479, "c": 3.966}, "sites": [["K", "4a", 0, 0.1398, 0], ["O", "4a", 0, 0.3945, 0.0205], ["H", "4a", 0, 0.4659, 0.864]], "relaxed_in": "r²SCAN", "starting_structure": "a calculated one from the Alexandria database"}, "values": {"electron_mass_mₑ": 0.47, "electron_masses_by_direction_mₑ": {"along b": 0.46, "along a": 0.47, "along c": 0.47}, "electron_density_of_states_mass_mₑ": 0.46, "effective_density_of_conduction_states_at_300_K_per_cm3": 7.9e+18, "conduction_bottom_at": "Γ", "distance_to_the_next_conduction_band_eV": 1.99, "hole_mass_mₑ": 2.8, "hole_masses_by_direction_mₑ": {"along a": 1.5, "along c": 2.7, "along b": "over 50"}, "hole_density_of_states_mass_mₑ": 5.0, "effective_density_of_valence_states_at_300_K_per_cm3": 2.8e+20, "valence_top_at": "zone-boundary point k = (0, 1, 0)", "distance_to_the_next_valence_band_eV": 0.17}, "ground_state": {"method": "r²SCAN", "program": "dft", "energy_above_hull_meV_per_atom": 0, "magnetic_order": "none"}, "notes_on_the_results": {"notes": ["Holes, whose edge lies at the zone-boundary point k = (0, 1, 0): 1.47 mₑ along a, 2.73 along c and 170 along b, with a harmonic mean of 2.84. Their density-of-states mass, with all bands and valleys, is 4.99 mₑ. At the edge's own wavevector, the next band lies 0.29 eV lower. Among the states within 0.1 eV of the edge, that vertical distance falls to about 0.17 eV."]}, "run_times": {"this_property": ["r²SCAN single point with band energies, 5 runs (6 atoms, 120 k-points): from 6 s (bands at 118 k-points) to 10 s (bands at 320 k-points) on 4 vCPUs (Intel Xeon), summing to 41 s.", "BoltzTraP2, band interpolation and Boltzmann transport (6 atoms, 5 bands, 405 irreducible k-points): 11 s on 4 vCPUs (Intel Xeon).", "Together these used 3.5 vCPU-minutes."]}}